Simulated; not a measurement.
{"formula": "K4TlPu3Se8", "space_group": "R-3m", "property": "relaxed structure and formation energy", "method": {"name": "r²SCAN+rVV10", "program": "dft", "known_error": "On compounds of Pa to Cm in our tests, with or without rVV10, it missed over 50 measured formation enthalpies by 0.07 to 0.08 eV per atom and 147 volumes by 2.2% on average."}, "notes": ["A learned potential took the relaxation's first steps, and DFT finished it. No distortion of lower symmetry was looked for, except any that an order of spins or orbitals brings, so the crystal may be unstable against one.", "The values with spin–orbit coupling rest on a further run, with no atom moved and the spins started along c. All the others leave it out. With Pa to Cm we haven't tested the coupling's effect on the formation energy against measurement, and it can differ much between functionals and between programs.", "The hull is built from a list of measured and predicted phases of these elements, in the same method. Most of those were relaxed by a learned potential and then loosely by DFT, which in a few left the potential's cell as it was.", "In our tests the cohesive energies of Th to Cm missed by up to 1 eV per atom.", "Without spin–orbit coupling, which lowers free atoms of Tl, Pb, Bi and Po, the cohesive energy is too high.", "The density takes Pu's mass number as 244.", "The states at the Fermi level are averaged over about 0.1 eV.", "A label such as K1 counts that element's sites, in the structure's order.", "The formation energy is relative to bcc K, hcp Tl, distorted δ-Pu (not its usual form, antiferromagnetic in r²SCAN+rVV10, unlike the real metal) and trigonal Se.", "Our list of phases has no other structure of this formula, so none was compared.", "A partly filled 5f shell has several states in r²SCAN, and a calculation can end in one that is up to 0.1 eV per atom above the lowest, with another gap and another ranking of the magnetic orders.", "The moments on plutonium are the spins alone, without the orbital moment, which opposes the spin and is usually as large or larger. The real moments on plutonium, and their order, may be quite different, or they may vanish. With five 5f electrons plutonium's real moment is about 1 μB at most, and with six it is zero, so a larger spin here doesn't mean a larger real moment.", "Plutonium has no stable isotope, so this crystal is radioactive.", "r²SCAN puts the filled 5f levels of plutonium too high and the empty ones too low, which can close a gap, and then makes its magnetic order unreliable.", "r²SCAN+rVV10 can give a metal moments that are too large, or that the real one lacks, and can choose the wrong order."], "caution": "Some of these results are doubtful; see the notes after them.", "values": {"formation_energy_eV_per_atom": -1.552, "energy_above_hull_meV_per_atom": 28, "cohesive_energy_eV_per_atom": 3.98, "band_gap_eV": 0.0, "states_at_fermi_level_per_eV_per_atom": 0.98, "unenhanced_sommerfeld_coefficient_mJ_per_K2_per_mol_of_atoms": 2.31, "density_g_per_cm3": 5.98, "volume_Å3_per_atom": 29.93, "magnetic_order": "ferromagnetic", "kind_of_order_is_decided_in_this_method": false, "net_moment_μB_per_formula_unit": 14.35, "formation_energy_with_spin_orbit_eV_per_atom": -1.546, "band_gap_with_spin_orbit_eV": 0.0, "states_at_fermi_level_with_spin_orbit_per_eV_per_atom": 0.82, "dimensions_of_bonding": 3, "is_polar": false, "nearest_neighbours_Å": {"Pu–Se": 2.9, "Tl–Se": 3.03, "K–Se": 3.22}, "neighbours": {"K1": "6 Se at 3.22 Å [KSe₆ octahedron, angles 79 to 101°]", "K2": "6 Se (2 at 3.31 and 4 at 3.34 Å) [KSe₆ octahedron, angles 80 to 100°]", "Tl": "6 Se at 3.03 Å [TlSe₆ octahedron, angles 85 to 95°]", "Pu": "6 Se (4 at 2.90 and 2 at 2.92 Å) [PuSe₆ octahedron, angles 85 to 95°]", "Se1": "3 Pu at 2.92 Å and 3 K at 3.31 Å", "Se2": "2 Pu at 2.90 Å, 1 Tl at 3.03 Å and 3 K (1 at 3.22 and 2 at 3.34 Å)"}, "lowest_mixture_of_other_formulas": [{"formula": "KPuSe2", "space_group": "R-3m", "share_of_atoms": 0.75, "formation_energy_eV_per_atom": -1.837, "structure_is_from": "Alexandria"}, {"formula": "KTlSe2", "space_group": "I4/mcm", "share_of_atoms": 0.25, "formation_energy_eV_per_atom": -0.808, "structure_is_from": "the Materials Project"}], "energy_above_that_mixture_meV_per_atom": 28}, "structure": {"cell": {"a": 8.572, "c": 22.571}, "sites": [["K", "3a", 0, 0, 0], ["K", "9e", 0.5, 0, 0], ["Tl", "3b", 0, 0, 0.5], ["Pu", "9d", 0.5, 0, 0.5], ["Se", "6c", 0, 0, 0.2357], ["Se", "18h", 0.1595, 0.8405, 0.0965]], "relaxed_in": "r²SCAN+rVV10", "before_relaxation": {"source": "a calculated one from the Alexandria database", "space_group": "R-3m", "cell": {"a": 8.697, "c": 22.675}, "sites": [["K", "3a", 0, 0, 0], ["K", "9e", 0.5, 0, 0], ["Tl", "3b", 0, 0, 0.5], ["Pu", "9d", 0.5, 0, 0.5], ["Se", "6c", 0, 0, 0.2346], ["Se", "18h", 0.1547, 0.8453, 0.0989]]}}, "notes_on_the_results": {"notes": ["Through its 6 Se, Tl shares edges with 6 Pu. Through its 6 Se, Pu shares edges with 2 Tl and 4 Pu. That count leaves out K.", "The magnetic order is undecided, since the lowest states are too close to rank with confidence.", "Spin–orbit coupling's change in the states at the Fermi level is so large that it may come from a sharp peak in the density of states, and is then unreliable."]}, "run_times": {"relaxation_and_ground_state": ["The learned potential PET-OMat, first guess at the structure, which DFT may not use (16 atoms): 9 s on 4 vCPUs (Intel Xeon).", "r²SCAN+rVV10 single point (16 atoms, 25 k-points, spin-polarised): 4.6 min on 4 vCPUs (Intel Xeon).", "r²SCAN+rVV10 single point, 8 runs (spin-polarised): from 3.0 min (16 atoms, 100 k-points, light settings) to 22 min (16 atoms, 8×8×8 k-mesh) on 16 vCPUs (Intel Xeon), summing to 64 min.", "r²SCAN+rVV10 single point, 4 runs (spin-polarised): from 27 min (16 atoms, 448 k-points) to 65 min (32 atoms, 256 k-points) on 32 vCPUs (Intel Xeon), summing to 2.5 h.", "r²SCAN+rVV10 relaxation, 4 runs (spin-polarised): from 8.7 min (16 atoms, 108 k-points, 7 steps) to 42 min (16 atoms, 8×8×8 k-mesh, 4 steps) on 16 vCPUs, summing to 79 min.", "r²SCAN+rVV10 relaxation, 2 runs (16 atoms, spin-polarised, 5 steps): 26 min (108 k-points) and 80 min (8×8×8 k-mesh) on 32 vCPUs (Intel Xeon).", "r²SCAN+rVV10 single point, with its SCF unconverged, 2 runs (32 atoms, spin-polarised): 15 min (64 k-points, light settings) and 26 min (256 k-points) on 16 vCPUs (Intel Xeon).", "r²SCAN+rVV10 single point with band energies, 2 runs (16 atoms, 8×8×8 k-mesh, spin-polarised): 7.5 min (bands at 14 k-points) and 10 min (bands at 65 k-points) on 16 vCPUs (Intel Xeon).", "r²SCAN+rVV10 single point with density of states (16 atoms, 50 k-points, 400-point k-mesh for the density of states, spin-polarised): 2.9 min on 16 vCPUs (Intel Xeon).", "r²SCAN+rVV10+SOC single point with density of states (16 atoms, 50 k-points, 400-point k-mesh for the density of states): 9.1 min on 16 vCPUs (Intel Xeon).", "Together these used 194 vCPU-hours."]}}